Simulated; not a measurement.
{"property": "energy of a planar fault in a random alloy", "host": "CdTe", "host_structure": "zinc-blende", "alloy": "CdTe(1−x)Se(x) at x = 0.167", "fault": "intrinsic stacking fault on (1 1 1)", "series": ["The intrinsic stacking fault on (1 1 1) in zinc-blende CdTe(1−x)Se(x)"], "definition": "The energy is the excess over the same cell before it slips, for each unit of area. It's the mean over six planes, each slipped in turn in its three directions, with no atoms changing places, and so with no segregation. The alloy is taken as random, in the host's structure, and needn't be stable so.", "method": "r²SCAN, with plane waves and PAW, in a leaning periodic cell of 144 atoms with no vacuum, and one fault in its 22 Å. The cell is a special quasirandom one of our own making, with as many guests in each plane, annealed so that their pairs, and the changes in those on slipping, are near a random alloy's. Its volume and atoms were relaxed. After each slip the atoms and the cell's height relaxed again. The plane waves faded out smoothly about a cutoff of 450 eV, with Gaussian smearing of 0.02 eV, and energies are taken to zero width. The k-mesh was 2×2×1, shifted off Γ. The DFT code's search for lower electronic states ran on each final structure, and included magnetic ones. HSE06 and PBEsol repeated every slip as single points on r²SCAN's structures, at 300 and 300 eV. The structures were scaled by 0.990 for PBEsol, which brings the pure host to that functional's own volume. There is no spin–orbit coupling, and no vibration or temperature. r²SCAN took 3 such cells, from different seeds, and the energy is their mean. The other methods took the first alone, and add r²SCAN's change from that to the mean. The details below are the first's.", "known_errors": "The changes from the pure host missed their check against six measured alloys, of Cu, Ag, Ni and Ge. All fell, as measured, but five fell too far, and the median error was 91% (19 mJ/m²). In Cu that can take the energy below zero, where the measured ones stay positive. The one semiconductor was GeSi, whose measured change is within its own error. Real alloys needn't be random. Denser k-meshes moved three metallic alloys' energies by about 2 mJ/m² or less, which is up to a third of a small one. Six pure metals in this short cell were within 3 mJ/m² of their own records, which is 16% for Ag. Dilute cells from different seeds can be alike, and then understate the error.", "fault_energy_mJ_per_m2": {"r2SCAN": 7.6, "HSE06": 7.5, "PBEsol": 10.1}, "agreement": "The methods agree on the sign. They span 2.6, or 31% of their mean size.", "by_cell_r2SCAN_mJ_per_m2": [7.4, 7.7, 7.7], "by_slip_mJ_per_m2": {"r2SCAN": [8.1, 6.5, 5.9, 7.3, 7.8, 9.3, 6.6, 7.8, 8.7, 6.4, 9.3, 8.1, 7.3, 7.2, 5.5, 7.9, 5.7, 7.8], "HSE06": [8.0, 6.6, 5.8, 7.3, 7.7, 9.2, 6.5, 7.7, 8.6, 6.4, 9.2, 8.0, 7.3, 7.2, 5.5, 7.8, 5.7, 7.8], "PBEsol": [10.5, 9.1, 8.5, 9.8, 10.3, 11.7, 9.1, 10.2, 11.1, 8.9, 11.6, 10.5, 9.8, 9.7, 8.0, 10.4, 8.2, 10.2]}, "standard_deviation_of_single_slips_r2SCAN_mJ_per_m2": 1.1, "at_the_fault_r2SCAN": {"on_the_coarser_mesh_mJ_per_m2": 7.4, "expansion_along_the_normal_ang": 0.014, "bonds_across_a_plane": {"Cd–Se": {"count": 6.0, "mean_ang": 2.687}, "Cd–Te": {"count": 30.0, "mean_ang": 2.836}}}, "before_the_slip_r2SCAN": {"a_ang": 6.485, "a_over_the_host's": 0.989, "bonds_in_the_cell": {"Cd–Se": {"count": 48.0, "mean_ang": 2.687}, "Cd–Te": {"count": 240.0, "mean_ang": 2.834}}, "mean_bader_charges_e": {"Cd": 0.65, "Te": -0.62, "Se": -0.82}, "cell_ang": [[13.757, -7.943, 0.0], [0.0, 15.885, 0.0], [0.0, 0.0, 22.465]], "atoms_ang": ["Cd 2.274 1.356 0.497", "Cd 4.559 5.312 0.441", "Cd 6.874 1.296 0.462", "Cd 9.204 5.288 0.430", "Cd 11.579 1.244 0.454", "Cd 0.127 13.186 0.407", "Cd 2.180 9.336 0.520", "Cd 4.474 -2.737 0.535", "Cd 6.871 9.253 0.461", "Cd 9.181 -2.672 0.468", "Cd 11.502 -6.602 0.492", "Cd -0.029 5.443 0.452", "Te 2.288 1.294 3.324", "Te 4.539 5.346 3.270", "Te 6.862 1.282 3.282", "Te 9.187 5.295 3.262", "Te 11.531 1.287 3.294", "Te 0.086 13.185 3.246", "Se 2.285 9.312 3.217", "Se 4.542 -2.705 3.230", "Te 6.799 9.308 3.284", "Te 9.160 -2.631 3.301", "Te 11.497 -6.604 3.313", "Te -0.011 5.335 3.299", "Cd 4.583 2.678 4.202", "Cd 6.875 6.634 4.197", "Cd 9.197 2.619 4.191", "Cd 11.530 6.589 4.191", "Cd 0.120 10.524 4.215", "Cd 2.413 -1.405 4.200", "Cd 4.434 10.651 4.133", "Cd 6.728 -1.432 4.135", "Cd 9.145 -5.305 4.200", "Cd 11.456 -1.327 4.375", "Cd 0.029 2.678 4.338", "Cd 2.263 6.797 4.165", "Te 4.554 2.654 7.026", "Te 6.879 6.627 7.023", "Te 9.213 2.606 7.020", "Te 11.518 6.662 7.021", "Te 0.026 10.532 7.054", "Te 2.287 -1.327 7.037", "Te 4.510 10.616 6.982", "Te 6.878 -1.333 6.974", "Te 9.224 -5.258 7.021", "Se 11.504 -1.355 7.055", "Se -0.016 2.686 7.023", "Te 2.208 6.619 7.006", "Cd 0.035 0.159 7.940", "Cd 2.187 3.925 7.907", "Cd 4.592 0.000 7.991", "Cd 6.892 3.951 7.946", "Cd 9.278 -0.108 7.880", "Cd 11.503 3.993 7.949", "Cd -0.113 7.879 8.050", "Cd 2.253 11.930 8.122", "Cd 4.540 7.941 7.929", "Cd 6.861 -3.994 7.918", "Cd 9.190 7.963 7.960", "Cd 11.571 -3.912 7.880", "Te 0.042 -0.010 10.793", "Te 2.252 3.978 10.752", "Te 4.529 -0.018 10.816", "Te 6.887 3.965 10.767", "Te 9.228 -0.034 10.721", "Te 11.555 3.945 10.782", "Se 0.001 7.957 10.736", "Se 2.237 11.893 10.796", "Te 4.522 7.987 10.757", "Te 6.824 -3.975 10.749", "Te 9.191 7.955 10.787", "Te 11.509 -3.925 10.716", "Cd 2.268 1.368 11.869", "Cd 4.565 5.312 11.678", "Cd 6.900 1.276 11.662", "Cd 9.222 5.269 11.686", "Cd 11.573 1.251 11.662", "Cd 0.102 13.204 11.780", "Cd 2.160 9.325 11.590", "Cd 4.446 -2.733 11.651", "Cd 6.863 9.263 11.727", "Cd 9.160 -2.686 11.704", "Cd 11.504 -6.578 11.720", "Cd 0.012 5.444 11.677", "Se 2.245 1.292 14.553", "Te 4.546 5.262 14.510", "Te 6.835 1.313 14.490", "Te 9.213 5.295 14.506", "Te 11.524 1.358 14.497", "Se 0.046 13.261 14.477", "Te 2.246 9.322 14.437", "Te 4.501 -2.628 14.478", "Te 6.887 9.284 14.560", "Te 9.200 -2.675 14.540", "Te 11.524 -6.619 14.554", "Te 0.019 5.267 14.505", "Cd 4.452 2.559 15.401", "Cd 6.869 6.592 15.436", "Cd 9.162 2.624 15.413", "Cd 11.600 6.554 15.364", "Cd 0.026 10.753 15.456", "Cd 2.184 -1.273 15.389", "Cd 4.547 10.608 15.459", "Cd 6.856 -1.354 15.408", "Cd 9.209 -5.321 15.580", "Cd 11.506 -1.296 15.474", "Cd 0.107 2.603 15.510", "Cd 2.270 6.680 15.445", "Te 4.511 2.616 18.235", "Te 6.884 6.649 18.262", "Te 9.176 2.648 18.241", "Te 11.492 6.673 18.199", "Te 0.037 10.614 18.302", "Te 2.255 -1.327 18.234", "Te 4.600 10.613 18.291", "Te 6.893 -1.374 18.239", "Se 9.223 -5.294 18.260", "Te 11.510 -1.368 18.298", "Se -0.025 2.645 18.201", "Te 2.243 6.605 18.276", "Cd 0.010 0.138 19.134", "Cd 2.148 3.903 19.142", "Cd 4.581 -0.047 19.199", "Cd 6.839 3.963 19.152", "Cd 9.185 -0.022 19.176", "Cd 11.469 4.020 19.188", "Cd -0.001 7.966 19.347", "Cd 2.317 11.938 19.362", "Cd 4.553 7.937 19.204", "Cd 7.016 -4.052 19.162", "Cd 9.193 8.054 19.118", "Cd 11.487 -4.098 19.086", "Te 0.020 -0.015 21.962", "Te 2.230 4.002 21.974", "Te 4.550 -0.062 22.033", "Te 6.867 3.965 21.982", "Te 9.213 -0.005 22.000", "Te 11.528 3.932 22.008", "Se 0.043 7.987 22.039", "Se 2.304 11.868 22.052", "Te 4.500 7.995 22.029", "Te 6.847 -3.968 21.999", "Te 9.193 7.965 21.960", "Te 11.495 -3.962 21.932"]}, "run_times": ["r²SCAN relaxation of the perfect crystal, in the DFT code (2 atoms): 9 s on 8 vCPUs (AMD EPYC).", "r²SCAN relaxation and single point of the perfect alloy, in the DFT code, 3 runs (144 atoms): 692 to 1,901 s each on 16 vCPUs (AMD EPYC, AMD EPYC 9755).", "r²SCAN relaxation and single point of the alloy, slipped on one plane, in the DFT code, 54 runs (144 atoms): 537 to 3,672 s each on 16 vCPUs (AMD EPYC, AMD EPYC 9755, Intel Xeon).", "HSE06 single points on r²SCAN's structures, in the DFT code (144 atoms): 464 s on one H100.", "PBEsol search for the perfect crystal's volume, in the DFT code (2 atoms): 4 s on 8 vCPUs (AMD EPYC).", "PBEsol single points on r²SCAN's structures, in the DFT code, 19 runs (144 atoms): 111 to 315 s each on 16 vCPUs (AMD EPYC, AMD EPYC 9755, Intel Xeon)."]}